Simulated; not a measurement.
{"formula": "Y3Bi5O12", "space_group": "I-43m", "property": "shifts of the vibrations at Γ with pressure", "method": {"name": "harmonic modes at Γ, from force constants by perturbation theory in r²SCAN, in cells with 2% less and more volume, with the shape and atoms relaxed", "program": "The DFT code, with our own scripts for the modes and their slopes", "known_error": "In our tests on 14 insulators without moments, half of 62 measured slopes, all under 10 cm⁻¹ per GPa, were met within 0.4, and nine in ten within 1.1."}, "notes": ["A Grüneisen parameter is −d ln ν/d ln V, and a slope is that times the frequency over the bulk modulus, both at zero pressure and 0 K.", "In our tests, two codes' Grüneisen parameters differed by up to 0.15 for lines above 170 cm⁻¹, and mostly by up to 0.4 for those from 90 to 150, and none under 90 was compared. For a line near 90 cm⁻¹ that pressure softens fast, they were −5.9 and −4.4.", "Polar modes are taken at their transverse frequencies.", "The vibrations are calculated without spin–orbit coupling, which can shift them with such heavy atoms.", "The remaining notes are on the crystal's structure and ground state.", "With spin–orbit coupling a gap in r²SCAN is usually too narrow, so it needn't be nearer the real one than the gap without."], "caution": "The crystal's structure or ground state is in some doubt; see the notes after the results.", "values": {"highest_mode_slope_cm-1_per_GPa": 4.4, "highest_mode_gruneisen_parameter": 0.48, "least_gruneisen_parameter_of_modes_from_50_cm-1": 0.46, "modes": [{"frequency_cm-1": 55, "symmetry": "T1", "allowed_in": "neither Raman nor infrared", "gruneisen_parameter": 2.9, "slope_cm-1_per_GPa": 2.3, "kinetic_energy_and_motion": "Bi 69%, Y 18%"}, {"frequency_cm-1": 62, "symmetry": "T2", "allowed_in": "Raman and infrared", "gruneisen_parameter": 1.5, "slope_cm-1_per_GPa": 1.3, "kinetic_energy_and_motion": "Bi 78%"}, {"frequency_cm-1": 75, "symmetry": "T1", "allowed_in": "neither Raman nor infrared", "gruneisen_parameter": 2.0, "slope_cm-1_per_GPa": 2.2, "kinetic_energy_and_motion": "Bi 85%"}, {"frequency_cm-1": 79, "symmetry": "T2", "allowed_in": "Raman and infrared", "gruneisen_parameter": 1.1, "slope_cm-1_per_GPa": 1.3, "kinetic_energy_and_motion": "Bi 76%"}, {"frequency_cm-1": 88, "symmetry": "E", "allowed_in": "Raman", "gruneisen_parameter": 1.4, "slope_cm-1_per_GPa": 1.8, "kinetic_energy_and_motion": "Bi 76%, O 15%"}, {"frequency_cm-1": 91, "symmetry": "T1", "allowed_in": "neither Raman nor infrared", "gruneisen_parameter": 2.8, "slope_cm-1_per_GPa": 3.6, "kinetic_energy_and_motion": "Y 60%, Bi 26%"}, {"frequency_cm-1": 98, "symmetry": "T2", "allowed_in": "Raman and infrared", "gruneisen_parameter": 1.4, "slope_cm-1_per_GPa": 1.9, "kinetic_energy_and_motion": "Bi 89%"}, {"frequency_cm-1": 100, "symmetry": "E", "allowed_in": "Raman", "gruneisen_parameter": 0.6, "slope_cm-1_per_GPa": 0.9, "kinetic_energy_and_motion": "Bi 88%"}, {"frequency_cm-1": 115, "symmetry": "A1", "allowed_in": "Raman", "gruneisen_parameter": 0.9, "slope_cm-1_per_GPa": 1.4, "kinetic_energy_and_motion": "Bi 95%"}, {"frequency_cm-1": 119, "symmetry": "T1", "allowed_in": "neither Raman nor infrared", "gruneisen_parameter": 1.1, "slope_cm-1_per_GPa": 2.0, "kinetic_energy_and_motion": "Bi 69%, O 18%"}, {"frequency_cm-1": 123, "symmetry": "A1", "allowed_in": "Raman", "gruneisen_parameter": 0.9, "slope_cm-1_per_GPa": 1.5, "kinetic_energy_and_motion": "Bi 95%"}, {"frequency_cm-1": 127, "symmetry": "A2", "allowed_in": "neither Raman nor infrared", "gruneisen_parameter": 1.3, "slope_cm-1_per_GPa": 2.3, "kinetic_energy_and_motion": "Y 86%"}, {"frequency_cm-1": 127, "symmetry": "T2", "allowed_in": "Raman and infrared", "gruneisen_parameter": 1.0, "slope_cm-1_per_GPa": 1.9, "kinetic_energy_and_motion": "Bi 80%, Y 18%"}, {"frequency_cm-1": 147, "symmetry": "T1", "allowed_in": "neither Raman nor infrared", "gruneisen_parameter": 1.4, "slope_cm-1_per_GPa": 3.0, "kinetic_energy_and_motion": "Y 67%, Bi 24%"}, {"frequency_cm-1": 151, "symmetry": "T2", "allowed_in": "Raman and infrared", "gruneisen_parameter": 1.8, "slope_cm-1_per_GPa": 3.8, "kinetic_energy_and_motion": "Y 35%, Bi 33%, O 32%"}, {"frequency_cm-1": 171, "symmetry": "T2", "allowed_in": "Raman and infrared", "gruneisen_parameter": 1.73, "slope_cm-1_per_GPa": 4.2, "kinetic_energy_and_motion": "Y 70%, O 20%"}, {"frequency_cm-1": 198, "symmetry": "E", "allowed_in": "Raman", "gruneisen_parameter": 0.7, "slope_cm-1_per_GPa": 2.0, "kinetic_energy_and_motion": "O 63%, Bi 21%, Y 16%"}, {"frequency_cm-1": 200, "symmetry": "T2", "allowed_in": "Raman and infrared", "gruneisen_parameter": 0.96, "slope_cm-1_per_GPa": 2.8, "kinetic_energy_and_motion": "Y 60%, O 21%, Bi 18%"}, {"frequency_cm-1": 218, "symmetry": "T1", "allowed_in": "neither Raman nor infrared", "gruneisen_parameter": 1.07, "slope_cm-1_per_GPa": 3.4, "kinetic_energy_and_motion": "O 90%"}, {"frequency_cm-1": 223, "symmetry": "T2", "allowed_in": "Raman and infrared", "gruneisen_parameter": 1.07, "slope_cm-1_per_GPa": 3.4, "kinetic_energy_and_motion": "O 82%"}, {"frequency_cm-1": 236, "symmetry": "E", "allowed_in": "Raman", "gruneisen_parameter": 0.93, "slope_cm-1_per_GPa": 3.1, "kinetic_energy_and_motion": "Y 60%, O 35%"}, {"frequency_cm-1": 242, "symmetry": "T1", "allowed_in": "neither Raman nor infrared", "gruneisen_parameter": 1.3, "slope_cm-1_per_GPa": 4.5, "kinetic_energy_and_motion": "O 87%"}, {"frequency_cm-1": 242, "symmetry": "A2", "allowed_in": "neither Raman nor infrared", "gruneisen_parameter": 1.34, "slope_cm-1_per_GPa": 4.6, "kinetic_energy_and_motion": "O 92%"}, {"frequency_cm-1": 250, "symmetry": "T1", "allowed_in": "neither Raman nor infrared", "gruneisen_parameter": 1.07, "slope_cm-1_per_GPa": 3.8, "kinetic_energy_and_motion": "O 77%, Bi 16%"}, {"frequency_cm-1": 252, "symmetry": "T2", "allowed_in": "Raman and infrared", "gruneisen_parameter": 1.19, "slope_cm-1_per_GPa": 4.3, "kinetic_energy_and_motion": "O 55%, Y 40%"}, {"frequency_cm-1": 264, "symmetry": "E", "allowed_in": "Raman", "gruneisen_parameter": 0.62, "slope_cm-1_per_GPa": 2.4, "kinetic_energy_and_motion": "O 93%"}, {"frequency_cm-1": 292, "symmetry": "A1", "allowed_in": "Raman", "gruneisen_parameter": 0.51, "slope_cm-1_per_GPa": 2.1, "kinetic_energy_and_motion": "O 99%"}, {"frequency_cm-1": 293, "symmetry": "T2", "allowed_in": "Raman and infrared", "gruneisen_parameter": 0.86, "slope_cm-1_per_GPa": 3.6, "kinetic_energy_and_motion": "O 86%"}, {"frequency_cm-1": 301, "symmetry": "T1", "allowed_in": "neither Raman nor infrared", "gruneisen_parameter": 0.86, "slope_cm-1_per_GPa": 3.7, "kinetic_energy_and_motion": "O 94%"}, {"frequency_cm-1": 317, "symmetry": "T2", "allowed_in": "Raman and infrared", "gruneisen_parameter": 0.85, "slope_cm-1_per_GPa": 3.9, "kinetic_energy_and_motion": "O 90%"}, {"frequency_cm-1": 346, "symmetry": "T2", "allowed_in": "Raman and infrared", "gruneisen_parameter": 0.84, "slope_cm-1_per_GPa": 4.2, "kinetic_energy_and_motion": "O 91%"}, {"frequency_cm-1": 347, "symmetry": "E", "allowed_in": "Raman", "gruneisen_parameter": 0.61, "slope_cm-1_per_GPa": 3.0, "kinetic_energy_and_motion": "O 95%"}, {"frequency_cm-1": 353, "symmetry": "A1", "allowed_in": "Raman", "gruneisen_parameter": 0.76, "slope_cm-1_per_GPa": 3.9, "kinetic_energy_and_motion": "O 98%"}, {"frequency_cm-1": 413, "symmetry": "T2", "allowed_in": "Raman and infrared", "gruneisen_parameter": 0.93, "slope_cm-1_per_GPa": 5.5, "kinetic_energy_and_motion": "O 93%"}, {"frequency_cm-1": 430, "symmetry": "T1", "allowed_in": "neither Raman nor infrared", "gruneisen_parameter": 1.02, "slope_cm-1_per_GPa": 6.3, "kinetic_energy_and_motion": "O 97%; stretches Bi–O"}, {"frequency_cm-1": 453, "symmetry": "A2", "allowed_in": "neither Raman nor infrared", "gruneisen_parameter": 1.03, "slope_cm-1_per_GPa": 6.7, "kinetic_energy_and_motion": "O 94%"}, {"frequency_cm-1": 455, "symmetry": "T1", "allowed_in": "neither Raman nor infrared", "gruneisen_parameter": 1.0, "slope_cm-1_per_GPa": 6.5, "kinetic_energy_and_motion": "O 98%"}, {"frequency_cm-1": 509, "symmetry": "E", "allowed_in": "Raman", "gruneisen_parameter": 0.77, "slope_cm-1_per_GPa": 5.6, "kinetic_energy_and_motion": "O 98%; stretches Bi–O"}, {"frequency_cm-1": 520, "symmetry": "T2", "allowed_in": "Raman and infrared", "gruneisen_parameter": 0.69, "slope_cm-1_per_GPa": 5.2, "kinetic_energy_and_motion": "O 98%; stretches Bi–O"}, {"frequency_cm-1": 529, "symmetry": "T1", "allowed_in": "neither Raman nor infrared", "gruneisen_parameter": 0.95, "slope_cm-1_per_GPa": 7.2, "kinetic_energy_and_motion": "O 98%; stretches Bi–O"}, {"frequency_cm-1": 536, "symmetry": "T2", "allowed_in": "Raman and infrared", "gruneisen_parameter": 0.63, "slope_cm-1_per_GPa": 4.8, "kinetic_energy_and_motion": "O 96%; stretches Bi–O"}, {"frequency_cm-1": 554, "symmetry": "E", "allowed_in": "Raman", "gruneisen_parameter": 0.61, "slope_cm-1_per_GPa": 4.8, "kinetic_energy_and_motion": "O 97%; stretches Bi–O"}, {"frequency_cm-1": 577, "symmetry": "A1", "allowed_in": "Raman", "gruneisen_parameter": 0.46, "slope_cm-1_per_GPa": 3.8, "kinetic_energy_and_motion": "O 97%; stretches Bi–O"}, {"frequency_cm-1": 595, "symmetry": "T2", "allowed_in": "Raman and infrared", "gruneisen_parameter": 0.53, "slope_cm-1_per_GPa": 4.5, "kinetic_energy_and_motion": "O 97%; stretches Bi–O"}, {"frequency_cm-1": 597, "symmetry": "T1", "allowed_in": "neither Raman nor infrared", "gruneisen_parameter": 0.51, "slope_cm-1_per_GPa": 4.4, "kinetic_energy_and_motion": "O 96%; stretches Bi–O"}, {"frequency_cm-1": 616, "symmetry": "E", "allowed_in": "Raman", "gruneisen_parameter": 0.47, "slope_cm-1_per_GPa": 4.2, "kinetic_energy_and_motion": "O 96%; stretches Bi–O"}, {"frequency_cm-1": 634, "symmetry": "A1", "allowed_in": "Raman", "gruneisen_parameter": 0.5, "slope_cm-1_per_GPa": 4.5, "kinetic_energy_and_motion": "O 96%; stretches Bi–O"}, {"frequency_cm-1": 640, "symmetry": "T2", "allowed_in": "Raman and infrared", "gruneisen_parameter": 0.48, "slope_cm-1_per_GPa": 4.4, "kinetic_energy_and_motion": "O 96%; stretches Bi–O"}], "bulk_modulus_GPa": 70}, "structure": {"cell": {"a": 10.988}, "sites": [["Y", "12d", 0.25, 0.5, 0], ["Bi", "8c", 0.2387, 0.2387, 0.2387], ["Bi", "12e", 0.282, 0, 0], ["O", "24g", 0.1052, 0.1052, 0.3976], ["O", "24g", 0.1379, 0.1379, 0.6541]], "relaxed_in": "r²SCAN", "starting_structure": "a guess, made by putting other elements into another crystal's structure, and relaxing or resizing it with learned potentials"}, "ground_state": {"method": "r²SCAN", "program": "dft", "energy_above_hull_meV_per_atom": 0, "magnetic_order": "none"}, "notes_on_the_results": {"notes": ["A separate calculation of its harmonic spectrum, by frozen waves, found no imaginary mode at its own wavevectors.", "The remaining notes are on the crystal's structure and ground state.", "The ground state's band edges weren't searched for again with spin–orbit coupling, so its gap with that may be too wide.", "Without spin–orbit coupling, a wide gap in r²SCAN of an oxide of Bi is typically within about 10% of the measured edge of absorption."]}, "run_times": {"this_property": ["r²SCAN relaxation in a fixed cell, 3 runs (40 atoms, 4×4×4 k-mesh): from 35 s (4 steps) to 72 s (6 steps) on 16 vCPUs (AMD EPYC), summing to 2.8 min.", "r²SCAN DFPT Γ-point phonons with their ground state, 3 runs (40 atoms, 3×3×3 k-mesh): 91 s to 2.1 min each on 16 vCPUs (AMD EPYC), summing to 5.4 min.", "Together these used 2.2 vCPU-hours."]}}